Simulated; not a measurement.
{"formula": "MgHgS2", "space_group": "R-3m", "property": "effective masses", "method": {"name": "r²SCAN without spin–orbit coupling or phonons, as the bare bands' conductivity masses, averaged over each edge's carriers at 300 K", "program": "The DFT code and BoltzTraP2 26.3.1", "known_error": "In our tests against HSE06 with spin–orbit coupling, r²SCAN's mean masses were 8% off for the electrons of 12 semiconductors and 13% off for the holes of nine, which were mostly too light."}, "notes": ["A carrier's mass is the harmonic mean over directions.", "The distance to the next band is the least at one k-point, among the states within 0.1 eV of the edge.", "Spin–orbit coupling on its heavy atoms can change the masses markedly.", "Coordinates of k are in the reciprocal axes of the conventional cell.", "The remaining notes are on the crystal's structure and ground state.", "The gap in r²SCAN is typically 20 to 30% too narrow, by our tests."], "caution": "Some of these results are doubtful; see the notes after them.", "values": {"electron_mass_mₑ": 0.37, "electron_masses_by_direction_mₑ": {"in the ab plane": 0.59, "along c": 0.21}, "electron_density_of_states_mass_mₑ": 0.66, "effective_density_of_conduction_states_at_300_K_per_cm3": 1.3e+19, "conduction_bottom_at": "Γ", "distance_to_the_next_conduction_band_eV": 1.6, "hole_mass_mₑ": 1.2, "hole_masses_by_direction_mₑ": {"in the ab plane": 1.3, "along c": 1.0}, "hole_density_of_states_mass_mₑ": 4.4, "effective_density_of_valence_states_at_300_K_per_cm3": 2.3e+20, "valence_top_at": "near k = (0, 0.1, 1.25)", "distance_to_the_next_valence_band_eV": 0.0}, "structure": {"cell": {"a": 3.943, "c": 21.51}, "sites": [["Mg", "3a", 0, 0, 0], ["Hg", "3b", 0, 0, 0.5], ["S", "6c", 0, 0, 0.3924]], "relaxed_in": "r²SCAN", "starting_structure": "a calculated one from the Alexandria database"}, "ground_state": {"method": "r²SCAN", "program": "dft", "energy_above_hull_meV_per_atom": 68, "magnetic_order": "none"}, "notes_on_the_results": {"notes": ["With spin–orbit coupling the conduction bottom is at a point near k = (0.46, 0, 0.96), so the electrons' masses may differ from these.", "The remaining notes are on the crystal's structure and ground state.", "Another structure of this formula, one from Alexandria in space group Pna2_1, lies 33 meV per atom below the crystal."]}, "run_times": {"this_property": ["r²SCAN single point with band energies, 7 runs (4 atoms, 108 k-points): from 5 s (bands at 66 k-points) to 13 s (bands at 320 k-points) on 4 vCPUs (AMD EPYC), summing to 60 s.", "BoltzTraP2, band interpolation and Boltzmann transport (4 atoms, 3 bands, 788 irreducible k-points): 51 s on 4 vCPUs (AMD EPYC).", "Together these used 7.4 vCPU-minutes."]}}